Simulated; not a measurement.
{"formula": "C10H20Cl3NbO2", "space_group": "P-1", "property": "refractive index and optical absorption", "method": {"name": "r²SCAN+rVV10 by independent particles, moved to HSE06's gap, without excitons, local fields, phonons or spin–orbit coupling", "program": "dft", "known_error": "In our tests on three crystals of molecules or rare-gas atoms the refractive index was 6 to 9% too high, partly because their relaxed cells are denser than the measured ones."}, "notes": ["The onsets rest on HSE06's gap, which is too narrow in such crystals, and leave out excitons, which lower a real edge and so take back much of that error, or reverse it. In our two tests, that gap lay 0.3 and 0.4 eV above the measured edge of absorption.", "Coordinates of k are in the reciprocal axes of the conventional cell.", "The remaining notes are on the crystal's structure and ground state.", "In a crystal of molecules, the gap in r²SCAN+rVV10 was typically 35 to 45% narrower than by G₀W₀ in our tests."], "caution": "Some of these results are doubtful; see the notes after them.", "structure": {"cell": {"a": 6.917, "b": 7.214, "c": 15.047, "alpha": 80.56, "beta": 76.85, "gamma": 72.51}, "sites": [["Nb", "2i", 0.0037, 0.231, 0.2161], ["H", "2i", 0.0062, 0.5737, 0.5771], ["H", "2i", 0.0572, 0.0388, 0.9285], ["H", "2i", 0.0894, 0.7505, 0.3419], ["H", "2i", 0.1716, 0.1174, 0.5174], ["H", "2i", 0.1484, 0.3782, 0.9367], ["H", "2i", 0.2328, 0.4249, 0.3539], ["H", "2i", 0.1828, 0.8121, 0.4871], ["H", "2i", 0.2519, 0.0536, 0.6565], ["H", "2i", 0.2602, 0.3224, 0.5201], ["H", "2i", 0.2782, 0.2163, 0.7283], ["H", "2i", 0.3058, 0.0723, 0.8788], ["H", "2i", 0.3059, 0.4374, 0.9998], ["H", "2i", 0.3291, 0.7589, 0.9833], ["H", "2i", 0.3301, 0.7586, 0.281], ["H", "2i", 0.4107, 0.138, 0.4498], ["H", "2i", 0.3561, 0.6007, 0.4401], ["H", "2i", 0.4007, 0.3994, 0.8807], ["H", "2i", 0.4518, 0.9739, 0.7218], ["H", "2i", 0.4549, 0.7185, 0.8677], ["H", "2i", 0.428, 0.8195, 0.4238], ["C", "2i", 0.112, 0.2069, 0.3353], ["C", "2i", 0.1449, 0.3285, 0.397], ["C", "2i", 0.1346, 0.0305, 0.3148], ["C", "2i", 0.2031, 0.9814, 0.883], ["C", "2i", 0.2527, 0.2199, 0.4758], ["C", "2i", 0.2129, 0.8182, 0.3394], ["C", "2i", 0.2644, 0.4541, 0.9327], ["C", "2i", 0.2941, 0.0643, 0.7203], ["C", "2i", 0.306, 0.7729, 0.9127], ["C", "2i", 0.2992, 0.7593, 0.4278], ["O", "2i", 0.1531, -0.0082, 0.7936], ["O", "2i", 0.1714, 0.6578, 0.9082], ["Cl", "2i", 0.1319, 0.5146, 0.1745], ["Cl", "2i", 0.2753, 0.0518, 0.1034], ["Cl", "2i", 0.3325, 0.6057, 0.7029]], "relaxed_in": "r²SCAN+rVV10", "starting_structure": "a measured one from the Crystallography Open Database"}, "values": {"refractive_index_at_long_wavelengths": 1.74, "electronic_permittivity": 3.03, "refractive_index_at_589_nm": 1.77, "refractive_index_at_589_nm_by_polarisation": {"at 23° from a": 1.73, "at 11° from c": 1.79, "at 28° from b": 1.8}, "birefringence_at_long_wavelengths": 0.063, "birefringence_at_589_nm": 0.07, "abbe_number": 31, "onset_of_direct_absorption_at_1_per_μm_eV": 4.16, "onset_above_band_gap_eV": 0.78, "onset_of_direct_absorption_at_10_per_μm_eV": 4.98, "direct_absorption_at_589_nm_per_μm": 0, "efficiency_of_an_ideal_solar_cell_0.5_μm_thick_by_direct_absorption_percent": 0.2}, "ground_state": {"method": "r²SCAN+rVV10", "program": "dft", "energy_above_hull_meV_per_atom": 153, "magnetic_order": "none"}, "notes_on_the_results": {"notes": ["Every transition is moved up by 1.01 eV, which makes the least direct gap 3.38 eV, as in HSE06. That is also its band gap.", "The transition across r²SCAN+rVV10's least direct gap, at the zone-boundary point k = (0, 0, 0.5), is forbidden or nearly so: its Kane energy 2|p|²/m is under 0.01 eV. The first transition at that point whose mean Kane energy is 1 eV or more lies 1.91 eV higher.", "Direct absorption that is under 1 per μm, but can still matter in a thick piece, begins at the least direct gap of 3.38 eV.", "Some polarisation reaches 1 per μm at 3.43 eV, but from 3.52 to 4.13 eV none does, and only at 4.53 eV do they all. The first polarisation lies at 44° from b and the last at 12° from b, 34° apart. In between, the strongest absorption falls back to 0.00 per μm, at 3.69 eV.", "Up to 10 eV, the mean ε₂, smoothed by 0.1 eV, has 6 peaks, of which the lowest in energy and the most prominent are 3.1 at 5.4 eV, 1.3 at 6.4 eV, 2.5 at 7.2 eV and 2.7 at 8.4 eV.", "A weaker band lies below the main absorption, and the onset at 1 per μm may be either's."]}, "run_times": {"this_property": ["HSE06 single point with band energies (72 atoms, 18 k-points, bands at 6 k-points): 29 s on 32 vCPUs (AMD EPYC).", "r²SCAN+rVV10 single point with independent-particle optics (72 atoms, 30 k-points, 286 bands, k·p interpolation between the k-points): 87 s on 16 vCPUs (Intel Xeon).", "r²SCAN+rVV10 single point with independent-particle optics (72 atoms, 30 k-points, 1 k-point for the optics, 103 empty bands): 1.9 min on 16 vCPUs (Intel Xeon).", "Together these used 69 vCPU-minutes."]}}